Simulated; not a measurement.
{"formula": "Cu7Ag", "space_group": "C2/m", "property": "plasma frequency and Fermi velocity", "method": {"name": "r²SCAN", "program": "The DFT code and BoltzTraP2 26.3.1", "known_error": "In our tests on 28 metals, its plasma frequencies missed the measured ones by 13% in the median and were mostly too high, most of all in the magnets Fe and FeSn, at 1.7 and 2.6 times the measured."}, "notes": ["BoltzTraP2 interpolated the bands from 14827 irreducible k-points. The sums over the Fermi surface are at 300 K, without spin–orbit coupling. The plasma frequency is Drude's, unscreened. All electrons are taken to have one mean free path λ, which isn't calculated. Correlations that make electrons heavier are left out."], "values": {"plasma_frequency_eV": 8.46, "rms_fermi_velocity_1e5_m_per_s": 10.9, "resistivity_times_mean_free_path_1e-16_ohm_m2": 7.68, "lowest_plasma_frequency_eV": 8.15, "highest_plasma_frequency_eV": 8.72, "resistivity_times_mean_free_path_along_best_axis_1e-16_ohm_m2": 7.25, "resistivity_times_mean_free_path_along_worst_axis_1e-16_ohm_m2": 8.19}, "structure": {"cell": {"a": 8.959, "b": 5.184, "c": 4.469, "beta": 109.66}, "sites": [["Cu", "2a", 0, 0, 0], ["Cu", "4e", 0.25, 0.25, 0], ["Cu", "4h", 0, 0.2403, 0.5], ["Cu", "4i", 0.2455, 0, 0.4862], ["Ag", "2b", 0, 0.5, 0]], "relaxed_in": "r²SCAN", "starting_structure": "a calculated one from the Open Quantum Materials Database"}, "ground_state": {"method": "r²SCAN", "program": "dft", "energy_above_hull_meV_per_atom": 63, "magnetic_order": "none"}, "notes_on_the_results": {"notes": ["The plasma frequency is 8.72 eV at 9° from c, 8.51 along b and 8.15 at 9° from the normal to the bc plane, with a root mean square of 8.46. On their own k-mesh, these sums have 0.28 states per eV and atom at the Fermi level.", "The resistivity times λ is 7.25 × 10⁻¹⁶ Ω m² at 8° from c, 7.64 along b and 8.19 at 8° from the normal to the bc plane, with a harmonic mean of 7.68.", "The remaining notes are on the crystal's structure and ground state.", "Another structure of this formula, one from OQMD in space group Pmmm, lies 13 meV per atom below the crystal."]}, "run_times": {"this_property": ["r²SCAN single point with band energies, 28 runs (8 atoms, 480 k-points): from 10 s (bands at 320 k-points) to 26 s (bands at 988 k-points) on 16 vCPUs (AMD EPYC), summing to 9.6 min.", "BoltzTraP2, band interpolation and Boltzmann transport, 3 runs (8 atoms): from 12 s (4 bands, 224 irreducible k-points) to 17 s (4 bands, 1,549 irreducible k-points) on 4 vCPUs (AMD EPYC), summing to 43 s.", "BoltzTraP2, band interpolation and Boltzmann transport, 2 runs (8 atoms, 5 bands): 55 s (4,577 irreducible k-points) and 10 min (14,827 irreducible k-points) on 32 vCPUs.", "Together these used 8.7 vCPU-hours."]}}